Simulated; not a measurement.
{"formula": "LaZnB5O10", "space_group": "P2_1/c", "property": "surface energy and band edges", "of": {"face": "(1 0 -1)", "termination": "O, with B (out of BO2) at 0.09 Å, 2 O (out of BO2) at 0.31 Å and O at 0.56 Å beneath it as cut"}, "method": {"name": "r²SCAN on a slab, with HSE06 for the band edges that are marked so", "program": "dft", "known_error": "In our tests on ten faces, ionisation energies were on average 0.4 eV off in HSE06 and 0.8 in r²SCAN, and up to 1.1 and 1.7 too low (MgO), and seven faces' affinities 0.3 and 0.4 eV off on average, and up to 0.9 and 1.2; the surface energy is untested."}, "notes": ["The band edges are the crystal's own, and leave out the face's states in the gap.", "The cut isn't flat, but goes round some atoms.", "The cut breaks 11.0 La–O (2.57 to 2.92 Å), 2.8 B–O (1.48 Å) and 2.8 Zn–O (2.08 Å) bonds per nm², for the two new faces together.", "The slab is bare and stoichiometric. A learned potential (PET-OMat) chose its cut and starting positions, from which r²SCAN relaxed it, with its middle held. A reconstruction may have been missed.", "The remaining notes are on the crystal's structure and ground state.", "The gap in r²SCAN is typically 20 to 30% too narrow, by our tests."], "caution": "Some of these results are doubtful; see the notes after them.", "structure": {"cell": {"a": 8.783, "b": 7.61, "c": 12.674, "beta": 131.26}, "sites": [["La", "4e", 0.0537, 0.1842, 0.2348], ["Zn", "4e", 0.4903, 0.5877, 0.8802], ["B", "4e", 0.0957, 0.6728, 0.6103], ["B", "4e", 0.1576, 0.5945, 0.0071], ["B", "4e", 0.2683, 0.0345, 0.0521], ["B", "4e", 0.3559, 0.5832, 0.2671], ["B", "4e", 0.4888, 0.1847, 0.9156], ["O", "4e", 0.0306, 0.7202, 0.9916], ["O", "4e", 0.085, 0.108, 0.9152], ["O", "4e", 0.1207, 0.5391, 0.8915], ["O", "4e", 0.2146, 0.7195, 0.2397], ["O", "4e", 0.2281, 0.5224, 0.6433], ["O", "4e", 0.3184, 0.6253, 0.5098], ["O", "4e", 0.3221, 0.5373, 0.1384], ["O", "4e", 0.3273, 0.0805, 0.8136], ["O", "4e", 0.4389, 0.1531, 0.4328], ["O", "4e", 0.44, 0.1545, 0.1276]], "relaxed_in": "r²SCAN", "starting_structure": "a measured one from the Crystallography Open Database", "slab": {"atoms": 204, "thickness_A": 26.3, "surface_cell": {"a": 7.61, "b": 9.54, "gamma": 90.0}}}, "values": {"surface_energy_J_per_m2": 0.84, "ionisation_energy_eV": 7.71, "electron_affinity_eV": 2.12, "ionisation_energy_hse06_eV": 8.56, "electron_affinity_hse06_eV": 1.38, "gap_at_face_eV": 4.36, "filled_surface_states_above_valence_top_eV": 0.89, "empty_surface_states_below_conduction_bottom_eV": 0.33, "tensile_surface_stress_averaged_over_directions_N_per_m": 0.9, "outer_atoms_move_out_from_slab_middle_A": {"O": -0.2}}, "ground_state": {"method": "r²SCAN", "program": "dft", "energy_above_hull_meV_per_atom": 0, "magnetic_order": "none"}, "notes_on_the_results": {"notes": ["The face's states suggest that broken B–O bonds are left dangling, and a face that rebonds can have a far lower energy and other band edges.", "Another cut of this face gives 0.93 J/m²."]}, "run_times": {"this_property": ["The learned potential PET-OMat, first guess at the structure, which DFT may not use (68 atoms): 18 s on 4 vCPUs (AMD EPYC).", "The learned potential PET-OMat, screening and relaxations of candidate slabs, 6 runs: from 8 s (at most 128 atoms) to 18 min (at most 200 atoms, 7 faces) on 16 vCPUs (AMD EPYC), summing to 30 min.", "r²SCAN relaxation in a fixed cell, 8 runs (6 k-points, cell with vacuum): from 70 s (136 atoms, 6 steps) to 3.7 min (204 atoms, 5 steps) on 16 vCPUs (Intel Xeon), summing to 18 min.", "r²SCAN single point, 15 runs: from 14 s (68 atoms, 3×3×3 k-mesh) to 2.5 min (204 atoms, 9 k-points, cell with vacuum) on 16 vCPUs (Intel Xeon), summing to 15 min.", "r²SCAN single point with band energies, 6 runs: from 8 s (68 atoms, 12 k-points, bands at 1 k-point) to 6.2 min (204 atoms, 9 k-points, bands at 17 k-points, cell with vacuum) on 16 vCPUs, summing to 17 min.", "HSE06 single point with band energies (68 atoms, 12 k-points, bands at 4 k-points): 1.8 min on 16 vCPUs (Intel Xeon).", "HSE06 single point, 4 runs (136 atoms, cell with vacuum): from 2.2 min to 5.4 min (both of those: 4 k-points) on 16 vCPUs, summing to 13 min.", "Together these used 25 vCPU-hours.", "These runs were for 4 cuts of its faces together."]}}